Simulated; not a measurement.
{"formula": "EuHfP2", "space_group": "R-3m", "property": "magnetic ground state among collinear orders", "method": {"name": "r²SCAN", "program": "dft", "known_error": "On compounds whose moments are Eu's in our tests, it told rightly whether a magnet has a net moment or is an antiferromagnet in 40 of 65, gave a net moment to 25 of the 51 antiferromagnets, and gave moments to all 6 that have no magnetic order. Its competing phases and elements may have used any of our builds. Put on one zero, their energies agreed within 0.13 meV per atom in nine of ten, but about one magnetic run in fifty ended in another state."}, "notes": ["The moments are spins alone, and a site's is that within a sphere whose radius is about 0.4 of its atom's shortest bond.", "The values with spin–orbit coupling rest on a further run, with no atom moved and the spins started along c. All the others leave it out.", "r²SCAN can make the volume of a compound of divalent Eu 5% too small.", "r²SCAN can choose the wrong magnetic order in a metal."], "caution": "Some of these results are doubtful; see the notes after them.", "values": {"magnetic_order": "antiferromagnetic", "kind_of_order_is_decided_in_this_method": true, "net_moment_μB_per_formula_unit": 0.0, "site_moments_μB": {"Eu": [6.63, -6.63], "P": [0.04, -0.04]}, "with_spin_orbit": {"sizes_of_spin_moments_μB": {"Eu": 6.59}}, "without_it_on_the_same_k_points": {"sizes_of_spin_moments_μB": {"Eu": 6.63}}, "list_of_orders": [{"order": "the ground state's order (spins opposed in none of the Eu–Eu pairs at 3.87 Å, none at 6.70 Å and all at 6.96 Å)", "energy_meV_per_magnetic_atom": -6.4}, {"order": "parallel spins", "energy_meV_per_magnetic_atom": 0}, {"order": "spins opposed in 2/3 of the Eu–Eu pairs at 3.87 Å, 2/3 at 6.70 Å and 2/3 at 6.96 Å", "energy_meV_per_magnetic_atom": 4.8}, {"order": "spins opposed in 2/3 of the Eu–Eu pairs at 3.87 Å, 1/3 at 6.70 Å and 2/3 at 6.96 Å", "energy_meV_per_magnetic_atom": 7.5}]}, "structure": {"cell": {"a": 3.869, "c": 19.772}, "sites": [["Eu", "3a", 0, 0, 0], ["Hf", "3b", 0, 0, 0.5], ["P", "6c", 0, 0, 0.2399]], "relaxed_in": "r²SCAN", "starting_structure": "a calculated one, made by putting other elements into a structure from the Materials Project or the Crystallography Open Database and relaxing it with the learned potential PET-OMat"}, "ground_state": {"method": "r²SCAN", "program": "dft", "energy_above_hull_meV_per_atom": 0}, "notes_on_the_results": {"notes": ["By their coarse meshes of k-points, the list's energies can be several meV off.", "Spins are parallel out to 6.70 Å, and opposed in all of the Eu–Eu pairs at 6.96 Å and in none at 7.74 Å. The spins form alternating (001) layers, 6.6 Å apart.", "This is the lowest state found from six collinear starts. The list's distances and energies, per Eu, are from rougher runs with fewer k-points, on the structure relaxed from parallel spins. With the full k-points, and relaxed only where that promised a gain, this state lies 7.4 meV per Eu below parallel spins. Relaxing this order promised next to no gain, so its structure is the one to which the parallel start relaxed. The list leaves out further states, from +10.6 up.", "r²SCAN puts europium's filled 4f states too high, which often closes a gap. In that functional the crystal's electrons nearly fill whole bands, so the real one may well be a semiconductor.", "Spin–orbit coupling takes the ground state's density of states at the Fermi level from 0.48 to 0.78 per eV per atom. So large a change may come from a sharp peak, and is then unreliable."]}}